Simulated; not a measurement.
{"material": "amorphous SiO₂/largely crystalline HfO₂ with an oxide layer of 75% Sr and 25% Nb", "family": "dipole layers between amorphous silica and largely crystalline hafnia", "design": {"dopant": "Nb", "codopant": "Sr", "share": 75}, "added_cations_1e14_per_cm2": {"Nb": 1.81, "Sr": 5.44}, "method": "Learned potentials made this structure. NEP89 quenched the two films, and PET-MAD relaxed them, and then, with every mass set to 25 u, melted the middle of the stack at 5000 K, held it at 3200 K for 4.5 ps, cooled it to 1400 K in 9 ps and then to 100 K, and relaxed it. r²SCAN at 500 eV (PAW, Γ point, dipole correction) then relaxed it for up to 12 steps, towards 0.12 eV/Å. Atoms tagged 0 stayed where the potentials put them, and those tagged 2 moved as one body. The undoped stacks' and crystalline oxides' values were calculated beforehand in the DFT code, with the same PAW files. A threshold shift is the vacuum step of a blank, which is the same stack with a layer of HfO₂, less this stack's.", "check_against_measurements": "This method missed its check: for six elements, differences between mean shifts were 0.32 V off, where 0.25 was allowed and predicting no change gives 0.44. That supports a large change's direction, and not its size. The other quantities are unchecked. No measured shift was compared for Nb. Measured with Sr alone, in other stacks: the most negative of five caps of unknown dose (Kirsch et al., Applied Physics Letters, 2008), whose shifts were 0.25 to 0.6 V in size (Sivasubramani et al., VLSI Symposium 2007).", "limits": "There is no silicon channel, gate metal or fixed charge, and the layer was put at the interface by hand. The potentials have no explicit long-range electrostatics. PET-MAD's energies favour large dipoles more than r²SCAN's do, so it probably exaggerates differences between layers. The slab's free faces can set its gap. The melt's height is fixed by an assumed volume for each oxide, which the added thickness mostly repeats.", "note": "This is one small glass. Its step scatters from glass to glass by 0.6 to 1.2 V, depending on the layer, so only the mean of many is a prediction. A state's shares are as the DFT code divides it among the atoms, and another division would give other shares.", "zero_of_the_shifts": "The blank only adds HfO₂ to HfO₂, which should shift nothing, yet its vacuum step lies 0.26 ± 0.05 V from that of the stack with no layer, for an unknown cause. So the zero of these shifts is unsure by about that much, and those from the blank were mostly more negative than the measured ones.", "threshold_shift_of_all_cells_V": {"mean": -0.974, "standard_error": 0.083, "cells": 128, "mean_from_the_stack_with_no_layer": -0.709}, "r2SCAN": {"vacuum_step_hafnia_less_silica_eV": -1.338, "slab_gap_eV": 3.181, "highest_filled_state_shares": {"O": 0.94, "Si": 0.03, "Hf": 0.0, "Sr": 0.02, "Nb": 0.0}, "lowest_empty_state_shares": {"O": 0.34, "Si": 0.0, "Hf": 0.14, "Sr": 0.01, "Nb": 0.51}, "threshold_shift_V": -0.25, "largest_force_left_eV_per_angstrom": 0.074, "dopants": {"Nb": {"effective_coordination_number": 4.92, "oxygen_bond_angstrom": 1.956, "share_of_its_oxygens_on_Si": 0.0, "share_of_its_oxygens_on_Hf": 1.0}, "Sr": {"effective_coordination_number": 5.24, "oxygen_bond_angstrom": 2.526, "share_of_its_oxygens_on_Si": 0.57, "share_of_its_oxygens_on_Hf": 0.54}}, "Si_O_Si_bridges": 43, "oxygens_on_one_Si": 11, "O_O_bonds": 0}, "structure_from_the_learned_potentials": {"cell_angstrom": [10.5, 10.5, 29.0], "elements": "O Si O O Si O O O O O O O Si Si O O Si Si O O Si O O O O O O Si Si O Si Si O Si Si Si O Si O O O Si Si O O O O O Si Si O O Si Si O O O O O O Si O O O O Si O O O O Si O O O O Hf O O Hf O O O O O O O Hf O O O O O O Hf O O O O Hf O O O Hf Hf O O Hf Hf O O O O O O O O Hf O Hf O Hf Hf O Hf O Hf O Hf O Hf Hf O Hf O O Hf O Hf Hf O O Hf O Hf O O O O Sr O O Sr Sr O Sr Sr O Nb O O O Sr Nb", "tags": "1110101000100111000001001001111110110001010111110001001000010100101100101222221122111122212121221122121111222111111212221222212121112121222112111111111111111111111", "positions_angstrom": [[1.809, 5.476, 10.346], [6.344, 0.269, 17.533], [9.252, 2.645, 11.979], [10.174, 3.996, 5.177], [5.636, 2.462, 11.461], [6.128, 1.006, 5.655], [5.458, 1.746, 9.986], [4.032, 7.667, 8.278], [0.287, 7.834, 7.493], [8.171, 8.088, 7.842], [4.264, 2.019, 12.249], [9.475, 1.37, 5.568], [5.433, 10.312, 6.549], [2.835, 6.511, 11.103], [9.566, 8.746, 9.876], [7.047, 9.379, 10.927], [9.619, 8.668, 8.242], [2.504, 10.096, 6.811], [2.319, 4.42, 5.555], [2.261, 8.677, 6.008], [0.765, 8.012, 5.948], [6.79, 6.645, 9.899], [1.303, 0.606, 6.438], [10.314, 9.224, 5.338], [5.543, 7.508, 11.971], [5.412, 8.695, 6.232], [7.575, 3.194, 5.479], [8.786, 6.38, 12.34], [3.877, 0.595, 13.098], [4.298, 5.874, 10.704], [5.525, 9.036, 11.466], [8.352, 1.517, 11.345], [10.365, 3.951, 9.678], [4.936, 7.294, 6.974], [5.935, 6.034, 11.19], [0.479, 4.724, 10.976], [6.409, 2.52, 7.781], [6.594, 1.3, 8.842], [6.242, 6.45, 7.421], [1.109, 3.859, 12.174], [8.523, 5.543, 8.401], [8.625, 9.153, 11.144], [10.264, 0.127, 6.222], [7.968, 1.335, 9.742], [9.868, 5.882, 11.246], [2.386, 0.091, 12.742], [2.502, 6.598, 12.657], [5.038, 10.011, 12.666], [9.132, 2.937, 5.885], [0.816, 5.0, 5.809], [6.099, 10.469, 8.032], [2.487, 7.961, 10.397], [6.217, 2.586, 6.156], [9.75, 4.507, 8.274], [8.925, 8.03, 12.283], [9.269, 3.171, 7.489], [0.504, 5.069, 7.407], [4.152, 6.164, 6.098], [0.719, 6.55, 5.245], [4.585, 9.387, 10.184], [3.755, 4.588, 6.328], [9.367, 5.839, 13.721], [2.544, 9.824, 8.403], [3.454, 4.271, 7.892], [9.139, 0.092, 11.749], [7.463, 6.754, 8.414], [5.741, 4.063, 11.294], [6.925, 1.762, 12.174], [3.888, 0.28, 6.408], [4.923, 3.544, 5.83], [3.399, 8.741, 9.296], [9.679, 10.195, 7.685], [1.422, 4.937, 19.401], [2.77, 2.444, 21.803], [0.045, 2.436, 21.998], [4.175, 7.686, 22.293], [2.803, 0.687, 23.754], [8.054, 0.688, 23.754], [10.468, 2.569, 16.564], [8.544, 8.058, 15.453], [0.038, 5.933, 22.002], [8.048, 4.187, 23.769], [3.026, 2.509, 18.139], [2.768, 6.773, 17.458], [9.109, 9.71, 17.958], [5.367, 5.664, 18.399], [9.421, 4.183, 22.294], [2.798, 4.185, 23.764], [0.364, 0.681, 23.813], [7.998, 5.871, 18.737], [2.762, 5.93, 21.806], [7.586, 5.282, 15.893], [8.012, 5.93, 21.808], [3.329, 5.825, 19.121], [8.021, 2.446, 21.808], [0.045, 9.431, 21.994], [9.138, 0.575, 20.139], [6.369, 9.386, 18.377], [1.512, 2.435, 23.386], [8.051, 7.684, 23.759], [10.347, 6.658, 17.551], [5.61, 7.69, 23.823], [9.493, 6.332, 15.731], [9.0, 9.878, 15.983], [6.713, 7.834, 20.334], [9.384, 4.222, 20.23], [4.174, 4.187, 22.293], [6.763, 2.439, 23.39], [5.291, 9.435, 22.001], [1.068, 0.793, 17.157], [6.671, 3.72, 19.61], [0.018, 2.37, 18.741], [4.082, 7.287, 20.151], [3.904, 3.984, 20.07], [4.782, 0.792, 17.474], [0.36, 7.684, 23.818], [10.024, 5.983, 19.362], [5.614, 0.687, 23.816], [9.426, 7.682, 22.29], [5.607, 4.187, 23.822], [7.953, 9.198, 19.671], [4.18, 0.689, 22.289], [2.799, 7.684, 23.761], [6.758, 5.936, 23.393], [5.296, 2.44, 22.0], [8.456, 2.545, 19.531], [5.288, 5.938, 22.007], [0.347, 0.124, 18.889], [2.769, 9.434, 21.805], [2.973, 1.11, 16.399], [6.465, 5.993, 20.075], [1.718, 0.828, 20.038], [1.511, 9.431, 23.386], [9.445, 7.767, 20.143], [8.021, 9.434, 21.806], [1.948, 2.801, 19.79], [0.357, 4.182, 23.82], [9.431, 0.683, 22.288], [6.761, 9.436, 23.388], [4.449, 0.987, 20.194], [7.139, 0.234, 16.162], [1.507, 5.931, 23.39], [1.254, 8.845, 18.529], [5.032, 2.425, 19.002], [5.629, 3.341, 17.091], [9.5, 1.416, 15.274], [3.942, 0.988, 14.66], [6.916, 1.332, 18.691], [1.142, 8.465, 13.266], [7.297, 5.742, 12.206], [2.928, 9.467, 16.498], [3.754, 9.452, 19.192], [8.118, 3.606, 14.012], [1.758, 2.552, 15.47], [0.638, 1.698, 13.212], [1.834, 4.871, 14.343], [8.454, 3.301, 17.586], [6.938, 4.547, 17.472], [10.195, 4.297, 15.622], [0.426, 9.328, 15.566], [1.006, 6.918, 15.257], [3.339, 3.536, 9.887], [1.595, 8.169, 16.761]]}, "structure_after_r2SCAN": {"cell_angstrom": [10.5, 10.5, 29.0], "elements": "O Si O O Si O O O O O O O Si Si O O Si Si O O Si O O O O O O Si Si O Si Si O Si Si Si O Si O O O Si Si O O O O O Si Si O O Si Si O O O O O O Si O O O O Si O O O O Si O O O O Hf O O Hf O O O O O O O Hf O O O O O O Hf O O O O Hf O O O Hf Hf O O Hf Hf O O O O O O O O Hf O Hf O Hf Hf O Hf O Hf O Hf O Hf Hf O Hf O O Hf O Hf Hf O O Hf O Hf O O O O Sr O O Sr Sr O Sr Sr O Nb O O O Sr Nb", "tags": "1110101000100111000001001001111110110001010111110001001000010100101100101222221122111122212121221122121111222111111212221222212121112121222112111111111111111111111", "positions_angstrom": [[1.781, 5.544, 10.311], [6.342, 0.569, 17.318], [9.278, 2.693, 11.93], [10.174, 3.996, 5.177], [5.667, 2.541, 11.399], [6.128, 1.006, 5.655], [5.466, 1.766, 9.966], [4.032, 7.667, 8.278], [0.287, 7.834, 7.493], [8.171, 8.088, 7.842], [4.286, 2.135, 12.176], [9.475, 1.37, 5.568], [5.433, 10.312, 6.549], [2.813, 6.562, 11.078], [9.575, 8.787, 9.871], [7.036, 9.422, 10.87], [9.619, 8.668, 8.242], [2.504, 10.096, 6.811], [2.319, 4.42, 5.555], [2.261, 8.677, 6.008], [0.765, 8.012, 5.948], [6.79, 6.675, 9.892], [1.303, 0.606, 6.438], [10.314, 9.224, 5.338], [5.538, 7.553, 11.952], [5.412, 8.695, 6.232], [7.575, 3.194, 5.479], [8.764, 6.422, 12.287], [3.888, 0.693, 12.97], [4.273, 5.914, 10.711], [5.528, 9.075, 11.438], [8.369, 1.563, 11.32], [10.38, 3.959, 9.671], [4.936, 7.294, 6.974], [5.924, 6.061, 11.174], [0.459, 4.788, 10.952], [6.409, 2.52, 7.781], [6.594, 1.3, 8.842], [6.242, 6.45, 7.421], [1.105, 3.978, 12.175], [8.523, 5.543, 8.401], [8.607, 9.199, 11.117], [10.264, 0.127, 6.222], [7.978, 1.349, 9.724], [9.811, 5.923, 11.162], [2.417, 0.199, 12.545], [2.477, 6.701, 12.622], [5.057, 10.095, 12.609], [9.132, 2.937, 5.885], [0.816, 5.0, 5.809], [6.099, 10.469, 8.032], [2.464, 8.01, 10.376], [6.217, 2.586, 6.156], [9.75, 4.507, 8.274], [8.884, 8.064, 12.238], [9.269, 3.171, 7.489], [0.504, 5.069, 7.407], [4.152, 6.164, 6.098], [0.719, 6.55, 5.245], [4.578, 9.416, 10.162], [3.755, 4.588, 6.328], [9.398, 5.899, 13.648], [2.544, 9.824, 8.403], [3.454, 4.271, 7.892], [9.121, 0.128, 11.75], [7.463, 6.754, 8.414], [5.771, 4.138, 11.203], [6.944, 1.848, 12.135], [3.888, 0.28, 6.408], [4.923, 3.544, 5.83], [3.405, 8.752, 9.284], [9.679, 10.195, 7.685], [1.393, 5.254, 19.191], [2.744, 2.769, 21.594], [0.018, 2.761, 21.789], [4.148, 8.01, 22.084], [2.776, 1.012, 23.545], [8.028, 1.012, 23.546], [10.495, 2.822, 16.448], [8.561, 8.332, 15.246], [0.012, 6.257, 21.794], [8.022, 4.511, 23.56], [2.997, 2.795, 17.958], [2.739, 7.017, 17.221], [9.112, 10.007, 17.754], [5.346, 5.962, 18.197], [9.395, 4.508, 22.085], [2.772, 4.509, 23.555], [0.337, 1.006, 23.604], [7.98, 6.178, 18.528], [2.735, 6.255, 21.597], [7.579, 5.552, 15.714], [7.985, 6.255, 21.599], [3.306, 6.122, 18.912], [7.995, 2.771, 21.599], [0.018, 9.755, 21.786], [9.114, 0.874, 19.946], [6.359, 9.67, 18.132], [1.486, 2.76, 23.177], [8.025, 8.008, 23.55], [10.336, 7.033, 17.388], [5.583, 8.015, 23.614], [9.47, 6.591, 15.59], [9.003, 10.148, 15.785], [6.685, 8.158, 20.13], [9.356, 4.536, 20.023], [4.148, 4.512, 22.084], [6.737, 2.763, 23.182], [5.264, 9.76, 21.793], [1.066, 1.036, 17.043], [6.649, 4.021, 19.401], [0.001, 2.66, 18.589], [4.069, 7.583, 19.933], [3.882, 4.296, 19.861], [4.781, 1.091, 17.276], [0.333, 8.009, 23.609], [9.997, 6.307, 19.179], [5.588, 1.012, 23.607], [9.4, 8.006, 22.082], [5.581, 4.511, 23.613], [7.922, 9.524, 19.461], [4.154, 1.013, 22.081], [2.773, 8.008, 23.552], [6.732, 6.26, 23.185], [5.269, 2.764, 21.792], [8.434, 2.847, 19.337], [5.261, 6.263, 21.798], [0.347, 0.359, 18.76], [2.742, 9.759, 21.596], [2.954, 1.328, 16.25], [6.439, 6.324, 19.871], [1.702, 1.133, 19.876], [1.484, 9.756, 23.177], [9.415, 8.1, 19.939], [7.994, 9.759, 21.597], [1.909, 3.096, 19.601], [0.33, 4.507, 23.611], [9.405, 1.008, 22.079], [6.735, 9.76, 23.179], [4.43, 1.293, 19.99], [7.151, 0.56, 15.954], [1.481, 6.255, 23.181], [1.266, 9.101, 18.398], [5.009, 2.734, 18.805], [5.592, 3.636, 16.886], [9.506, 1.716, 15.123], [3.898, 1.116, 14.52], [6.896, 1.613, 18.506], [1.142, 8.634, 13.063], [7.273, 5.783, 12.212], [2.92, 9.707, 16.387], [3.771, 9.747, 18.986], [8.118, 3.682, 13.976], [1.748, 2.755, 15.313], [0.694, 1.806, 13.153], [1.873, 5.091, 14.341], [8.413, 3.564, 17.395], [6.91, 4.831, 17.283], [10.283, 4.607, 15.668], [0.446, 9.648, 15.352], [0.953, 7.204, 15.096], [3.311, 3.592, 9.908], [1.552, 8.429, 16.599]]}, "run_times": ["melt and quench of 2 cells with the learned potential PET-MAD, 64 runs (163 atoms): 3,030 to 8,620 s each on 4 vCPUs (AMD EPYC, Intel Xeon).", "r²SCAN relaxation, 128 runs (163 atoms): 146 to 1,236 s each on 16 vCPUs (AMD EPYC, Intel Xeon).", "HSE06 single point, 4 runs (163 atoms): 432 to 804 s each on 16 vCPUs (AMD EPYC)."]}